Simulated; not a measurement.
{"formula": "SrAs", "space_group": "P-6m2", "property": "second-order optical susceptibility", "method": {"name": "r²SCAN perturbation theory to third order, for the electrons at low frequency with the ions held, on the structure from r²SCAN+rVV10", "program": "The DFT code, with our own scripts for the figures over directions", "known_error": "The error of these figures isn't known, since our tests against measurement counted no such run."}, "notes": ["The response has local fields but no excitons, and keeps r²SCAN's own gap, which is about 0.2 eV on its k-mesh, though a mesh can miss the band edges.", "A direction in square brackets is a lattice vector's."], "caution": "Some of these results are doubtful; see the notes after them.", "structure": {"cell": {"a": 4.836, "c": 6.056}, "sites": [["Sr", "1a", 0, 0, 0], ["Sr", "1d", "1/3", "2/3", 0.5], ["As", "2i", "2/3", "1/3", 0.2167]], "relaxed_in": "r²SCAN+rVV10", "starting_structure": "a calculated one from the Alexandria database"}, "values": {"powder_d_pm_per_V": null, "largest_d_with_pump_and_harmonic_polarised_alike_pm_per_V": null}, "ground_state": {"method": "r²SCAN+rVV10", "program": "dft", "energy_above_hull_meV_per_atom": 31, "magnetic_order": "none"}, "notes_on_the_results": {"notes": ["This run failed a check, so its figures are only in these notes, as calculated, and aren't given as values. In r²SCAN+rVV10 the gap is only 0.19 eV, under our limit of 0.3 eV, below which a response of third order may be far off.", "d = χ⁽²⁾/2 in pm/V, with x along a and z along c: d₂₂ = −10.9, and symmetry gives the rest.", "Kurtz and Perry's root mean square over orientations, as for a powder, is 7.50 pm/V. With the pump and its harmonic polarised alike, d reaches 10.9 pm/V, along [1 −1 0].", "The electrons' refractive index at low frequency is 2.445 for light polarised across c and 3.541 along it. Miller's ratio, the powder's d over the cube of the mean susceptibility of 7.16, is 0.020 pm/V.", "The remaining notes are on the crystal's structure and ground state.", "The crystal lies 31 meV per atom above another structure of this formula, one from the Materials Project in space group P-62m.", "In r²SCAN+rVV10, a gap as narrow as this crystal's is often half the real one, or less."]}, "run_times": {"this_property": ["r²SCAN DFPT Raman tensors and χ⁽²⁾ with their ground state (4 atoms, 100 k-points, 3,328-point k-mesh for the density and further k-points of its own for the field's response): 4.1 min on 16 vCPUs (AMD EPYC)."]}}